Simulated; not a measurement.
{"formula": "BaAu2Ga3", "space_group": "P6/mmm", "property": "orbital make-up of the electronic states", "method": {"name": "r²SCAN, with Löwdin's projections of the states", "program": "our DFT code", "known_error": "In our tests on 61 crystals, our DFT code and VASP agreed within 0.05 eV on a centre and 1 point on a share nine times in ten, but another choice of orbitals often changes a share by 10 to 60% of itself, and typically moves a centre by 0.1 eV, or by 0.3 for an early metal's d and 0.7 for a metal's p."}, "notes": ["Our DFT code projects the states on free atoms' orbitals, made orthogonal by Löwdin's method, and our own script averages over energy, so counts and shares are approximate.", "A shell's centre is the mean energy of the middle 80% of its filled states, over all its element's atoms, and its marks are the means around their 10% and 90% points. Its count includes its share of the bonds, so a formally empty shell has one too.", "Energies are from the Fermi level, and states are counted down to −12 eV, or −17 for Ba 5p, Ga 4s and Ga 4p. A shell may have gaps between its marks, so its centre is a mean and needn't be a level. Weight in a distant band can pull a mark far out, and the centre too.", "Densities of states are of both spins, and are converged to about 5%, except beside narrow peaks and in dips. Those at the Fermi level are averaged over about 0.1 eV, so beside a steep edge they take in its tail.", "The rest of the states lies in shells that aren't named, such as most elements' outer s, or in no orbital, as between the atoms. Most metals' empty p shells aren't projected on, so their neighbours' counts and shares take in part of that weight.", "The empty d shell of Ba is projected on for the shares, and not for the counts.", "The d shell of Ba is wide enough to take in part of the neighbours' states, so its weight at the Fermi level can be too high.", "These states are calculated without spin–orbit coupling, which would split Au 5d and Ba 5p."], "values": {"filled_shells": {"Ba 5p": {"electrons_per_atom": 6.0, "centre_eV": -13.48, "lower_mark_eV": -13.6, "upper_mark_eV": -12.1}, "Au 5d": {"electrons_per_atom": 9.6, "centre_eV": -4.94, "lower_mark_eV": -6.1, "upper_mark_eV": -3.6}, "Ga 4s": {"electrons_per_atom": 1.3, "centre_eV": -6.2, "lower_mark_eV": -9.3, "upper_mark_eV": -1.6}, "Ga 4p": {"electrons_per_atom": 2.4, "centre_eV": -3.34, "lower_mark_eV": -8.4, "upper_mark_eV": -0.4}}, "states_at_the_fermi_level_per_eV_per_atom": 0.37, "mean_states_per_eV_per_atom_in_ranges_from_the_fermi_level": {"−1.5 to 0 eV": 0.4, "−0.3 to 0 eV": 0.39, "0 to 0.3 eV": 0.34, "0 to 1.5 eV": 0.34}, "shares_at_the_fermi_level_percent": {"Ga 4p": 52, "Ba 5d": 18, "Ga 4s": 10, "Au 5d": 8, "the rest": 11}, "states_at_the_fermi_level_per_eV_per_atom_of_its_element": {"Ba 5d": 0.39, "Au 5d": 0.094, "Ga 4s": 0.077, "Ga 4p": 0.39}}, "structure": {"cell": {"a": 5.828, "c": 4.368}, "sites": [["Ba", "1a", 0, 0, 0], ["Au", "2c", "1/3", "2/3", 0], ["Ga", "3g", 0.5, 0, 0.5]], "relaxed_in": "r²SCAN", "starting_structure": "a calculated one from the Alexandria database"}, "ground_state": {"method": "r²SCAN", "program": "our DFT code", "energy_above_hull_meV_per_atom": 100, "magnetic_order": "none"}, "notes_on_the_results": {"notes": ["Within 1.5 eV of the Fermi level the density of states, per eV and atom and averaged over about 0.1 eV, is highest (0.58) at −0.75 eV. Within 1.5 eV of the Fermi level it is lowest (0.23) at −1.25 eV."]}, "run_times": {"this_property": ["Our DFT code, r²SCAN single point with density of states, 2 runs (6 atoms, 392 k-points, 2,535-point k-mesh for the density of states): 38 to 51 s each on 4 vCPUs (Intel Xeon).", "Of these, the runs added for the analysis of the shells (methods run: r²SCAN) used 2.5 vCPU-minutes.", "Of these, the runs added for the analysis of the Fermi level (methods run: r²SCAN) used 3.4 vCPU-minutes.", "A calculation may also rest on runs that weren't added for it."]}}